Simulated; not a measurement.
{"formula": "ZnAl2GeN4", "space_group": "I-42m", "property": "band gap under pressure", "method": {"name": "r²SCAN, from cells of slightly less and more volume with the shape and atoms relaxed, at 0 K", "program": "dft", "known_error": "In our tests of r²SCAN on nine mostly stiff crystals without moments, the gap's dE/d ln V was on average 1.0 eV from the measured one and its dE/dP 7 meV per GPa, though a soft crystal's error per GPa can be many times that."}, "notes": ["The remaining notes are on the crystal's structure and ground state.", "The gap in r²SCAN is typically 20 to 30% too narrow, by our tests."], "structure": {"cell": {"a": 4.461, "c": 8.725}, "sites": [["Zn", "2a", 0, 0, 0], ["Al", "4d", 0, 0.5, 0.25], ["Ge", "2b", 0, 0, 0.5], ["N", "8i", 0.2334, 0.2334, 0.3693]], "relaxed_in": "r²SCAN", "starting_structure": "a calculated one from the Alexandria database"}, "values": {"gap_slope_with_pressure_meV_per_GPa": 36.6, "gap_slope_with_log_volume_eV": -7.33, "least_direct_gap_slope_with_log_volume_eV": -7.33, "hydrostatic_bulk_modulus_GPa": 200}, "ground_state": {"method": "r²SCAN", "program": "dft", "energy_above_hull_meV_per_atom": 9, "band_gap_eV": 3.37, "magnetic_order": "none"}, "notes_on_the_results": {"notes": ["With 2% less and more volume (steps of 0.02 in ln V), and the shape and atoms relaxed, the pressure changes by +4.17 and −3.84 GPa, which is a bulk modulus of 200 GPa. Each 1% of volume changes a by 0.34% and c by 0.33%.", "The r²SCAN gap changes by +147 meV when squeezed and by −146 meV when stretched, so dE/d ln V is −7.33 eV and dE/dP is 36.6 meV per GPa.", "The gap stays direct, so the least direct gap has nearly the same slope."]}, "run_times": {"this_property": ["r²SCAN relaxation in a fixed cell, 5 runs (8 atoms, 432 k-points): from 8 s (1 step) to 19 s (2 steps) on 4 vCPUs (AMD EPYC), summing to 69 s.", "r²SCAN single point with band energies, 3 runs (8 atoms, 5×5×5 k-mesh, bands at 39 k-points): 4 to 5 s each on 4 vCPUs (AMD EPYC), summing to 13 s.", "Together these used 5.5 vCPU-minutes."]}}